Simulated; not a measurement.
{"formula": "V2Co3Pt4", "space_group": "C2/m", "property": "plasma frequency and Fermi velocity", "method": {"name": "r²SCAN", "program": "The DFT code and BoltzTraP2 26.3.1", "known_error": "In our tests on 28 metals, its plasma frequencies missed the measured ones by 13% in the median and were mostly too high, most of all in the magnets Fe and FeSn, at 1.7 and 2.6 times the measured."}, "notes": ["BoltzTraP2 interpolated the bands from 3588 irreducible k-points. The sums over the Fermi surface are at 300 K, without spin–orbit coupling. The plasma frequency is Drude's, unscreened. All electrons are taken to have one mean free path λ, which isn't calculated. Correlations that make electrons heavier are left out.", "These are the figures of the magnetic order that is given, and can change much with that order.", "The remaining notes are on the crystal's structure and ground state.", "r²SCAN puts the magnetic metals Cr, Fe and Co too low in energy beside many of their compounds, so one that has been made can seem unstable, most of all where that element is among its competing phases.", "r²SCAN can give a metal moments that are too large, or that the real one lacks, and can choose the wrong order."], "structure": {"cell": {"a": 8.423, "b": 3.828, "c": 7.907, "beta": 109.03}, "sites": [["V", "4i", 0.3236, 0, 0.7638], ["Co", "2a", 0, 0, 0], ["Co", "4i", 0.3396, 0, 0.449], ["Pt", "4i", 0.0131, 0, 0.3333], ["Pt", "4i", 0.336, 0, 0.111]], "relaxed_in": "r²SCAN", "starting_structure": "a calculated one from the Alexandria database"}, "values": {"plasma_frequency_eV": 3.38, "rms_fermi_velocity_1e5_m_per_s": 2.77, "resistivity_times_mean_free_path_1e-16_ohm_m2": 13.4, "lowest_plasma_frequency_eV": 2.99, "highest_plasma_frequency_eV": 3.83, "resistivity_times_mean_free_path_along_best_axis_1e-16_ohm_m2": 10.4, "resistivity_times_mean_free_path_along_worst_axis_1e-16_ohm_m2": 16.7, "spin_polarisation_of_current_percent": 12}, "ground_state": {"method": "r²SCAN", "program": "dft", "energy_above_hull_meV_per_atom": 56, "magnetic_order": "ferrimagnetic"}, "notes_on_the_results": {"notes": ["The plasma frequency is 3.83 eV along b, 3.28 at 17° from c and 2.99 at 17° from the normal to the bc plane, with a root mean square of 3.38.", "The resistivity times λ is 10.4 × 10⁻¹⁶ Ω m² along b, 14.6 at 6° from [10−1] and 16.7 at 10° from [101], with a harmonic mean of 13.4.", "The mean plasma frequency is 2.53 eV for the majority spin and 2.25 eV for the minority spin, which add in squares. In these sums the two spins have 0.23 and 0.53 states per eV and atom, with root-mean-square velocities of 3.74 and 2.21 × 10⁵ m/s. With one relaxation time, the current's spin polarisation is 12%, in favour of the majority spin."]}, "run_times": {"this_property": ["r²SCAN single point with band energies, 15 runs (9 atoms, 756 k-points, spin-polarised): from 21 s (bands at 184 k-points) to 49 s (bands at 512 k-points) on 16 vCPUs, summing to 8.6 min.", "BoltzTraP2, band interpolation and Boltzmann transport, 3 runs (9 atoms, 16 bands): from 5 s (184 irreducible k-points) to 11 s (1,320 irreducible k-points) on 4 vCPUs (AMD EPYC), summing to 21 s.", "BoltzTraP2, band interpolation and Boltzmann transport (9 atoms, 16 bands, 3,588 irreducible k-points): 45 s on 32 vCPUs (Intel Xeon).", "Together these used 2.7 vCPU-hours."]}}